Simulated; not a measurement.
{"material": "amorphous Ga₀.₆Dy₀.₄O₁.₅ on GaN", "family": "amorphous insulators on GaN and silicon carbide", "design": {"channel": "GaN", "host": "Ga", "guest": "Dy", "share": 0.4, "nitrogen": 0}, "what": "one periodic stack of amorphous Ga₀.₆Dy₀.₄O₁.₅ and GaN(0001), with two interfaces", "formula": "Dy19Ga149H18N120O81", "method": "Quenched from the melt with the learned potential PET-MAD, and partly relaxed in r²SCAN (our DFT code) with the channel's inner planes held. The barriers use this stack's line-up, HSE06 edges for the channel, and dielectric-dependent PBE0 edges for the vibrating glass. The channel is two mirrored halves, whose backs are capped with hydrogen and face each other across a gap.", "check_against_measurements": {"summary": "Barriers for holes were compared with 18 photoemission values from three groups, mostly of simple oxides on GaN. A change of insulator within one group's values was 0.63 eV off, against 1.03 eV for predicting no change, but among the metal oxides alone it was hardly better than predicting no change. Barriers for electrons failed the same check (1.6 eV off, no better than no change), and oxynitrides, the interface's own dipole and the other properties are unchecked.", "properties": {"barrier for holes": {"bar": "missed, with an error in a change of 0.63 eV, where 0.5 was allowed and predicting no change gives 1.03", "least_change_taken_as_resolved": "0.65 eV"}}, "failed": {"barrier for electrons": "an error in a change of 1.63 eV, against a bar of 0.50 and 1.60 for predicting no change"}}, "known_limit": "Against 12 measured cases on GaN and SiC, ten of this method's conduction edges were within about 0.8 eV, as often high as low. MgO's was about 3 eV too low, and that of an oxide of Al and Ti 1.5 eV too high. So a change in the barrier for electrons between insulators was no better than predicting none. Where our DFT code holds a lanthanide's 4f shell in the core, it uses pslibrary's PAW files with an added f projector. That projector was set by agreement with VASP, so a repeat in VASP isn't wholly independent.", "caveats": ["The learned potential treated Dy as Y. DFT has Dy with its 4f shell in the core, so the edges leave out any 4f levels.", "By our own rule, a cell is partly crystallised if its cations' strongest Bragg peak is over half a perfect crystal's. Glassy ones have 0.15 to 0.4 of it, and some lie between.", "The hybrid's gaps of these glasses can miss those of real films by about 2 eV either way. Silica's is 9.9 eV against a measured 8.9 (Afanas'ev and Stesmans, 2000), and MgO's barriers on GaN are 2.3 eV for holes and 0.1 for electrons, against a measured 1.2 and 2.8 (Supardan and colleagues, 2019)."], "against_photoemission": "This very pair wasn't compared. In the check's Ga₂O₃ on GaN, the insulator's conduction edge over the channel's valence edge is 0.38 eV below one group's measured value, and the barrier for holes is within 0.1 eV of one group's measured value. This design may miss by another amount.", "quench_ps": 14.1, "partly_crystallised": false, "strongest_bragg_peak_of_the_cations": 0.284, "barriers_ev": {"electrons": 0.32, "holes": 1.738}, "r2scan_gap_at_one_k_point_ev": 2.372, "largest_force_left_ev_angstrom": 0.059, "structure_from_learned_potential": {"lattice_angstrom": [[9.567, 5.524, 0.0], [-9.567, 5.524, 0.0], [0.0, 0.0, 47.107]], "sites_fractional": [["Ga", 0.9981, 0.4982, 0.5957], ["Ga", 0.1768, 0.8352, 0.5942], ["Ga", 0.0035, 0.999, 0.5947], ["Ga", 0.1652, 0.3318, 0.5963], ["Ga", 0.334, 0.6629, 0.5977], ["Ga", 0.339, 0.1651, 0.5954], ["Ga", 0.5036, 0.4987, 0.596], ["Ga", 0.6672, 0.8316, 0.5977], ["Ga", 0.5016, 0.9964, 0.593], ["Ga", 0.6652, 0.327, 0.5931], ["Ga", 0.8381, 0.6684, 0.595], ["Ga", 0.8318, 0.1649, 0.5977], ["N", 0.1686, 0.6623, 0.5823], ["N", 0.338, 0.0013, 0.5802], ["N", 0.171, 0.1681, 0.5825], ["N", 0.3345, 0.4974, 0.583], ["N", 0.4998, 0.8266, 0.5823], ["N", 0.5007, 0.3331, 0.5813], ["N", 0.6692, 0.6672, 0.5826], ["N", 0.8335, 0.9992, 0.5832], ["N", 0.6693, 0.163, 0.5808], ["N", 0.8324, 0.4984, 0.5816], ["N", 0.0064, 0.8329, 0.5817], ["N", 0.9985, 0.3304, 0.5828], ["Ga", 0.1674, 0.6657, 0.5408], ["Ga", 0.3338, 0.0005, 0.5396], ["Ga", 0.1676, 0.1673, 0.5409], ["Ga", 0.3334, 0.4999, 0.5412], ["Ga", 0.4999, 0.8314, 0.5408], ["Ga", 0.4996, 0.3334, 0.5402], ["Ga", 0.6668, 0.667, 0.541], ["Ga", 0.8327, 0.0, 0.5413], ["Ga", 0.6677, 0.1662, 0.5399], ["Ga", 0.8336, 0.5001, 0.5403], ["Ga", 0.0009, 0.8333, 0.5403], ["Ga", 0.9995, 0.3325, 0.5411], ["N", 0.0, 0.5, 0.5269], ["N", 0.1667, 0.8333, 0.5269], ["N", 0.0, 0.0, 0.5269], ["N", 0.1667, 0.3333, 0.5269], ["N", 0.3333, 0.6667, 0.5269], ["N", 0.3333, 0.1667, 0.5269], ["N", 0.5, 0.5, 0.5269], ["N", 0.6667, 0.8333, 0.5269], ["N", 0.5, 0.0, 0.5269], ["N", 0.6667, 0.3333, 0.5269], ["N", 0.8333, 0.6667, 0.5269], ["N", 0.8333, 0.1667, 0.5269], ["Ga", 0.0, 0.5, 0.4853], ["Ga", 0.1667, 0.8333, 0.4853], ["Ga", 0.0, 0.0, 0.4853], ["Ga", 0.1667, 0.3333, 0.4853], ["Ga", 0.3333, 0.6667, 0.4853], ["Ga", 0.3333, 0.1667, 0.4853], ["Ga", 0.5, 0.5, 0.4853], ["Ga", 0.6667, 0.8333, 0.4853], ["Ga", 0.5, 0.0, 0.4853], ["Ga", 0.6667, 0.3333, 0.4853], ["Ga", 0.8333, 0.6667, 0.4853], ["Ga", 0.8333, 0.1667, 0.4853], ["N", 0.1667, 0.6667, 0.4718], ["N", 0.3333, 1.0, 0.4718], ["N", 0.1667, 0.1667, 0.4718], ["N", 0.3333, 0.5, 0.4718], ["N", 0.5, 0.8333, 0.4718], ["N", 0.5, 0.3333, 0.4718], ["N", 0.6667, 0.6667, 0.4718], ["N", 0.8333, 1.0, 0.4718], ["N", 0.6667, 0.1667, 0.4718], ["N", 0.8333, 0.5, 0.4718], ["N", 0.0, 0.8333, 0.4718], ["N", 1.0, 0.3333, 0.4718], ["Ga", 0.1667, 0.6667, 0.4302], ["Ga", 0.3333, 1.0, 0.4302], ["Ga", 0.1667, 0.1667, 0.4302], ["Ga", 0.3333, 0.5, 0.4302], ["Ga", 0.5, 0.8333, 0.4302], ["Ga", 0.5, 0.3333, 0.4302], ["Ga", 0.6667, 0.6667, 0.4302], ["Ga", 0.8333, 1.0, 0.4302], ["Ga", 0.6667, 0.1667, 0.4302], ["Ga", 0.8333, 0.5, 0.4302], ["Ga", 0.0, 0.8333, 0.4302], ["Ga", 1.0, 0.3333, 0.4302], ["N", 0.0, 0.5, 0.4166], ["N", 0.1667, 0.8333, 0.4166], ["N", 0.0, 0.0, 0.4166], ["N", 0.1667, 0.3333, 0.4166], ["N", 0.3333, 0.6667, 0.4166], ["N", 0.3333, 0.1667, 0.4166], ["N", 0.5, 0.5, 0.4166], ["N", 0.6667, 0.8333, 0.4166], ["N", 0.5, 0.0, 0.4166], ["N", 0.6667, 0.3333, 0.4166], ["N", 0.8333, 0.6667, 0.4166], ["N", 0.8333, 0.1667, 0.4166], ["Ga", 0.0, 0.5, 0.3751], ["Ga", 0.1667, 0.8333, 0.3751], ["Ga", 0.0, 0.0, 0.3751], ["Ga", 0.1667, 0.3333, 0.3751], ["Ga", 0.3333, 0.6667, 0.3751], ["Ga", 0.3333, 0.1667, 0.3751], ["Ga", 0.5, 0.5, 0.3751], ["Ga", 0.6667, 0.8333, 0.3751], ["Ga", 0.5, 0.0, 0.3751], ["Ga", 0.6667, 0.3333, 0.3751], ["Ga", 0.8333, 0.6667, 0.3751], ["Ga", 0.8333, 0.1667, 0.3751], ["N", 0.1667, 0.6667, 0.3615], ["N", 0.3333, 1.0, 0.3615], ["N", 0.1667, 0.1667, 0.3615], ["N", 0.3333, 0.5, 0.3615], ["N", 0.5, 0.8333, 0.3615], ["N", 0.5, 0.3333, 0.3615], ["N", 0.6667, 0.6667, 0.3615], ["N", 0.8333, 1.0, 0.3615], ["N", 0.6667, 0.1667, 0.3615], ["N", 0.8333, 0.5, 0.3615], ["N", 0.0, 0.8333, 0.3615], ["N", 1.0, 0.3333, 0.3615], ["H", 0.3333, 1.0, 0.3398], ["H", 0.1667, 0.1667, 0.3398], ["H", 0.3333, 0.5, 0.3398], ["H", 0.5, 0.8333, 0.3398], ["H", 0.6667, 0.6667, 0.3398], ["H", 0.6667, 0.1667, 0.3398], ["H", 0.8333, 0.5, 0.3398], ["H", 0.0, 0.8333, 0.3398], ["H", 1.0, 0.3333, 0.3398], ["Ga", 0.0034, 0.5096, 1.0], ["Ga", 0.1689, 0.838, 0.9981], ["Ga", 0.0018, 0.001, 0.9997], ["Ga", 0.1641, 0.3352, 0.0009], ["Ga", 0.333, 0.6671, 0.0003], ["Ga", 0.3325, 0.1692, 0.9993], ["Ga", 0.4982, 0.5005, 0.9989], ["Ga", 0.6715, 0.8376, 0.9981], ["Ga", 0.5005, 0.0001, 0.0032], ["Ga", 0.6664, 0.3345, 0.0001], ["Ga", 0.8361, 0.6716, 0.9995], ["Ga", 0.8313, 0.1672, 0.002], ["N", 0.1693, 0.6728, 0.0135], ["N", 0.3322, 0.0023, 0.0136], ["N", 0.166, 0.1688, 0.0134], ["N", 0.3326, 0.5008, 0.0135], ["N", 0.5029, 0.8321, 0.014], ["N", 0.4996, 0.3352, 0.0137], ["N", 0.6668, 0.6689, 0.0123], ["N", 0.8349, 0.001, 0.0137], ["N", 0.6667, 0.1694, 0.0148], ["N", 0.8339, 0.5031, 0.013], ["N", 0.0024, 0.8353, 0.0136], ["N", 0.999, 0.3389, 0.014], ["Ga", 0.1672, 0.6679, 0.0548], ["Ga", 0.3321, 0.0, 0.0549], ["Ga", 0.1666, 0.1667, 0.0548], ["Ga", 0.3337, 0.5002, 0.0549], ["Ga", 0.5009, 0.8325, 0.0551], ["Ga", 0.4998, 0.3335, 0.0548], ["Ga", 0.6666, 0.6671, 0.0542], ["Ga", 0.8334, 0.9993, 0.055], ["Ga", 0.667, 0.1676, 0.0557], ["Ga", 0.8335, 0.5005, 0.0547], ["Ga", 0.0006, 0.8335, 0.0547], ["Ga", 0.0002, 0.3345, 0.0552], ["N", 0.0, 0.5, 0.0687], ["N", 0.1667, 0.8333, 0.0687], ["N", 0.0, 0.0, 0.0687], ["N", 0.1667, 0.3333, 0.0687], ["N", 0.3333, 0.6667, 0.0687], ["N", 0.3333, 0.1667, 0.0687], ["N", 0.5, 0.5, 0.0687], ["N", 0.6667, 0.8333, 0.0687], ["N", 0.5, 0.0, 0.0687], ["N", 0.6667, 0.3333, 0.0687], ["N", 0.8333, 0.6667, 0.0687], ["N", 0.8333, 0.1667, 0.0687], ["Ga", 0.0, 0.5, 0.1103], ["Ga", 0.1667, 0.8333, 0.1103], ["Ga", 0.0, 0.0, 0.1103], ["Ga", 0.1667, 0.3333, 0.1103], ["Ga", 0.3333, 0.6667, 0.1103], ["Ga", 0.3333, 0.1667, 0.1103], ["Ga", 0.5, 0.5, 0.1103], ["Ga", 0.6667, 0.8333, 0.1103], ["Ga", 0.5, 0.0, 0.1103], ["Ga", 0.6667, 0.3333, 0.1103], ["Ga", 0.8333, 0.6667, 0.1103], ["Ga", 0.8333, 0.1667, 0.1103], ["N", 0.1667, 0.6667, 0.1239], ["N", 0.3333, 1.0, 0.1239], ["N", 0.1667, 0.1667, 0.1239], ["N", 0.3333, 0.5, 0.1239], ["N", 0.5, 0.8333, 0.1239], ["N", 0.5, 0.3333, 0.1239], ["N", 0.6667, 0.6667, 0.1239], ["N", 0.8333, 1.0, 0.1239], ["N", 0.6667, 0.1667, 0.1239], ["N", 0.8333, 0.5, 0.1239], ["N", 0.0, 0.8333, 0.1239], ["N", 1.0, 0.3333, 0.1239], ["Ga", 0.1667, 0.6667, 0.1654], ["Ga", 0.3333, 1.0, 0.1654], ["Ga", 0.1667, 0.1667, 0.1654], ["Ga", 0.3333, 0.5, 0.1654], ["Ga", 0.5, 0.8333, 0.1654], ["Ga", 0.5, 0.3333, 0.1654], ["Ga", 0.6667, 0.6667, 0.1654], ["Ga", 0.8333, 1.0, 0.1654], ["Ga", 0.6667, 0.1667, 0.1654], ["Ga", 0.8333, 0.5, 0.1654], ["Ga", 0.0, 0.8333, 0.1654], ["Ga", 1.0, 0.3333, 0.1654], ["N", 0.0, 0.5, 0.179], ["N", 0.1667, 0.8333, 0.179], ["N", 0.0, 0.0, 0.179], ["N", 0.1667, 0.3333, 0.179], ["N", 0.3333, 0.6667, 0.179], ["N", 0.3333, 0.1667, 0.179], ["N", 0.5, 0.5, 0.179], ["N", 0.6667, 0.8333, 0.179], ["N", 0.5, 0.0, 0.179], ["N", 0.6667, 0.3333, 0.179], ["N", 0.8333, 0.6667, 0.179], ["N", 0.8333, 0.1667, 0.179], ["Ga", 0.0, 0.5, 0.2205], ["Ga", 0.1667, 0.8333, 0.2205], ["Ga", 0.0, 0.0, 0.2205], ["Ga", 0.1667, 0.3333, 0.2205], ["Ga", 0.3333, 0.6667, 0.2205], ["Ga", 0.3333, 0.1667, 0.2205], ["Ga", 0.5, 0.5, 0.2205], ["Ga", 0.6667, 0.8333, 0.2205], ["Ga", 0.5, 0.0, 0.2205], ["Ga", 0.6667, 0.3333, 0.2205], ["Ga", 0.8333, 0.6667, 0.2205], ["Ga", 0.8333, 0.1667, 0.2205], ["N", 0.1667, 0.6667, 0.2341], ["N", 0.3333, 1.0, 0.2341], ["N", 0.1667, 0.1667, 0.2341], ["N", 0.3333, 0.5, 0.2341], ["N", 0.5, 0.8333, 0.2341], ["N", 0.5, 0.3333, 0.2341], ["N", 0.6667, 0.6667, 0.2341], ["N", 0.8333, 1.0, 0.2341], ["N", 0.6667, 0.1667, 0.2341], ["N", 0.8333, 0.5, 0.2341], ["N", 0.0, 0.8333, 0.2341], ["N", 1.0, 0.3333, 0.2341], ["H", 0.3333, 1.0, 0.2558], ["H", 0.1667, 0.1667, 0.2558], ["H", 0.3333, 0.5, 0.2558], ["H", 0.5, 0.8333, 0.2558], ["H", 0.6667, 0.6667, 0.2558], ["H", 0.6667, 0.1667, 0.2558], ["H", 0.8333, 0.5, 0.2558], ["H", 0.0, 0.8333, 0.2558], ["H", 1.0, 0.3333, 0.2558], ["O", 0.7794, 0.4383, 0.9012], ["O", 0.5924, 0.4215, 0.6982], ["Ga", 0.9932, 0.8301, 0.9416], ["O", 0.8968, 0.8957, 0.85], ["O", 0.4614, 0.6174, 0.6919], ["Dy", 0.3725, 0.0312, 0.8334], ["Ga", 0.1028, 0.657, 0.8511], ["O", 0.3423, 0.1443, 0.6344], ["O", 0.5849, 0.2276, 0.8469], ["Dy", 0.6906, 0.4818, 0.657], ["O", 0.4459, 0.3742, 0.7969], ["O", 0.7224, 0.6476, 0.8964], ["O", 0.7435, 0.0202, 0.6977], ["Ga", 0.2389, 0.5404, 0.8085], ["O", 0.1396, 0.5865, 0.8827], ["O", 0.7903, 0.204, 0.8036], ["Dy", 0.6669, 0.5085, 0.9363], ["O", 0.1545, 0.8328, 0.9587], ["O", 0.9467, 0.293, 0.9127], ["O", 0.2139, 0.9615, 0.6807], ["O", 0.6666, 0.99, 0.7537], ["O", 0.522, 0.0535, 0.6796], ["Ga", 0.4466, 0.5391, 0.8665], ["Dy", 0.3066, 0.3287, 0.9342], ["Ga", 0.5157, 0.8019, 0.8309], ["Ga", 0.5294, 0.5112, 0.7657], ["O", 0.0923, 0.5606, 0.8188], ["Dy", 0.1878, 0.6894, 0.9286], ["O", 0.1466, 0.3366, 0.9614], ["O", 0.4726, 0.9157, 0.8528], ["O", 0.2964, 0.4586, 0.8389], ["O", 0.6572, 0.3304, 0.961], ["O", 0.9104, 0.7317, 0.6872], ["Ga", 0.6135, 0.4755, 0.8183], ["O", 0.2228, 0.5495, 0.739], ["O", 0.8414, 0.6789, 0.9601], ["O", 0.2034, 0.0496, 0.7519], ["O", 0.2214, 0.8392, 0.6322], ["O", 0.49, 0.4907, 0.9599], ["Dy", 0.0519, 0.7005, 0.6596], ["O", 0.681, 0.6299, 0.7932], ["O", 0.3401, 0.685, 0.9611], ["O", 0.5785, 0.1737, 0.7335], ["O", 0.2402, 0.1153, 0.8081], ["O", 0.0987, 0.1997, 0.8456], ["Ga", 0.7627, 0.8165, 0.8811], ["O", 0.5405, 0.4474, 0.8544], ["Dy", 0.8837, 0.0486, 0.9309], ["Dy", 0.8616, 0.5762, 0.7718], ["Dy", 0.0679, 0.8899, 0.7185], ["O", 0.7612, 0.448, 0.8108], ["O", 0.4816, 0.0736, 0.7917], ["Dy", 0.5081, 0.8325, 0.6648], ["O", 0.6678, 0.833, 0.6375], ["O", 0.5414, 0.6696, 0.7501], ["Ga", 0.8742, 0.6207, 0.8894], ["O", 0.0252, 0.5181, 0.9598], ["Dy", 0.8796, 0.0925, 0.829], ["O", 0.029, 0.253, 0.7266], ["Ga", 0.9888, 0.3449, 0.9505], ["Ga", 0.4102, 0.6762, 0.7268], ["Ga", 0.7013, 0.3531, 0.7193], ["Dy", 0.1803, 0.1439, 0.6615], ["Ga", 0.9058, 0.0662, 0.7189], ["O", 0.3347, 0.4731, 0.8971], ["O", 0.5749, 0.722, 0.8586], ["Dy", 0.4275, 0.1962, 0.763], ["O", 0.298, 0.3529, 0.681], ["Ga", 0.1821, 0.3642, 0.7477], ["O", 0.3974, 0.7027, 0.803], ["Dy", 0.8508, 0.8631, 0.6619], ["Ga", 0.5076, 0.2859, 0.875], ["Ga", 0.638, 0.0613, 0.7858], ["Ga", 0.7608, 0.3058, 0.8303], ["Ga", 0.3554, 0.0015, 0.6534], ["O", 0.9477, 0.0397, 0.7919], ["O", 0.5043, 0.4903, 0.636], ["O", 0.4915, 0.3211, 0.9121], ["O", 0.5076, 0.9933, 0.6319], ["Ga", 0.7973, 0.2871, 0.8937], ["O", 0.6431, 0.3043, 0.6318], ["O", 0.6364, 0.4305, 0.7538], ["O", 0.1646, 0.3404, 0.6365], ["O", 0.503, 0.993, 0.9645], ["Ga", 0.25, 0.2881, 0.8164], ["O", 0.7331, 0.9648, 0.8901], ["Dy", 0.1204, 0.3685, 0.8776], ["O", 0.9334, 0.9062, 0.9073], ["O", 0.8476, 0.6757, 0.6343], ["Ga", 0.5601, 0.9572, 0.8877], ["O", 0.1547, 0.8513, 0.845], ["O", 0.9148, 0.6317, 0.8515], ["O", 0.3315, 0.1287, 0.8705], ["O", 0.9778, 0.8074, 0.7931], ["O", 0.9937, 0.9832, 0.9608], ["O", 0.6683, 0.9303, 0.8103], ["O", 0.4425, 0.8401, 0.7119], ["O", 0.084, 0.5606, 0.6884], ["Ga", 0.5028, 0.8389, 0.9489], ["Ga", 0.9711, 0.7977, 0.8315], ["Dy", 0.9812, 0.359, 0.6653], ["O", 0.3505, 0.6488, 0.6378], ["Ga", 0.5945, 0.0229, 0.7184], ["O", 0.0047, 0.033, 0.6903], ["O", 0.3643, 0.3817, 0.7411], ["O", 0.771, 0.3329, 0.6816], ["O", 0.4276, 0.8455, 0.9138], ["O", 0.6738, 0.8623, 0.958], ["Ga", 0.0614, 0.5639, 0.7266], ["Dy", 0.1087, 0.0434, 0.8768], ["Dy", 0.7395, 0.8478, 0.7727], ["O", 0.0109, 0.9987, 0.6333], ["O", 0.6216, 0.1378, 0.9015], ["O", 0.0527, 0.7099, 0.743], ["O", 0.8722, 0.2849, 0.858], ["O", 0.8451, 0.1778, 0.9631], ["O", 0.8759, 0.4388, 0.7385], ["O", 0.8213, 0.1817, 0.6374], ["Dy", 0.4966, 0.1509, 0.9391], ["O", 0.3323, 0.1724, 0.9602], ["O", 0.1874, 0.3718, 0.788], ["Ga", 0.6623, 0.1743, 0.6542], ["O", 0.1165, 0.1943, 0.9059], ["Ga", 0.4449, 0.4467, 0.7049], ["Ga", 0.3458, 0.4867, 0.6516], ["Ga", 0.0866, 0.0028, 0.7828], ["O", 0.9866, 0.5043, 0.6347], ["O", 0.895, 0.9151, 0.7396], ["O", 0.0274, 0.7339, 0.9109]]}, "structure_after_r2scan": {"lattice_angstrom": [[9.567, 5.524, 0.0], [-9.567, 5.524, 0.0], [0.0, 0.0, 47.107]], "sites_fractional": [["Ga", 0.9962, 0.498, 0.5956], ["Ga", 0.1755, 0.8343, 0.5943], ["Ga", 0.0006, 0.9978, 0.5946], ["Ga", 0.1633, 0.3316, 0.5966], ["Ga", 0.3321, 0.6619, 0.5977], ["Ga", 0.3365, 0.1641, 0.5956], ["Ga", 0.5011, 0.4979, 0.5963], ["Ga", 0.6646, 0.8309, 0.5975], ["Ga", 0.5001, 0.9961, 0.593], ["Ga", 0.6632, 0.3266, 0.5933], ["Ga", 0.8359, 0.6676, 0.5949], ["Ga", 0.8295, 0.1646, 0.5977], ["N", 0.1672, 0.6617, 0.5823], ["N", 0.3364, 0.0008, 0.5804], ["N", 0.1687, 0.1674, 0.5828], ["N", 0.3328, 0.4967, 0.5831], ["N", 0.4977, 0.8262, 0.5823], ["N", 0.4985, 0.3323, 0.5815], ["N", 0.6669, 0.6663, 0.5827], ["N", 0.8313, 0.9987, 0.5831], ["N", 0.6675, 0.1629, 0.5809], ["N", 0.8303, 0.4977, 0.5816], ["N", 0.0051, 0.8323, 0.5818], ["N", 0.9967, 0.3302, 0.5829], ["Ga", 0.1672, 0.6657, 0.5408], ["Ga", 0.3337, 0.0005, 0.5397], ["Ga", 0.1674, 0.1674, 0.5409], ["Ga", 0.3333, 0.4998, 0.5412], ["Ga", 0.4996, 0.8314, 0.5408], ["Ga", 0.4994, 0.3334, 0.5404], ["Ga", 0.6665, 0.6669, 0.541], ["Ga", 0.8323, 0.0, 0.5412], ["Ga", 0.6675, 0.1662, 0.54], ["Ga", 0.8333, 0.5001, 0.5403], ["Ga", 0.0008, 0.8332, 0.5404], ["Ga", 0.9993, 0.3325, 0.5411], ["N", 0.0, 0.5, 0.5269], ["N", 0.1667, 0.8333, 0.5269], ["N", 0.0, 0.0, 0.5269], ["N", 0.1667, 0.3333, 0.5269], ["N", 0.3333, 0.6667, 0.5269], ["N", 0.3333, 0.1667, 0.5269], ["N", 0.5, 0.5, 0.5269], ["N", 0.6667, 0.8333, 0.5269], ["N", 0.5, 0.0, 0.5269], ["N", 0.6667, 0.3333, 0.5269], ["N", 0.8333, 0.6667, 0.5269], ["N", 0.8333, 0.1667, 0.5269], ["Ga", 0.0, 0.5, 0.4853], ["Ga", 0.1667, 0.8333, 0.4853], ["Ga", 0.0, 0.0, 0.4853], ["Ga", 0.1667, 0.3333, 0.4853], ["Ga", 0.3333, 0.6667, 0.4853], ["Ga", 0.3333, 0.1667, 0.4853], ["Ga", 0.5, 0.5, 0.4853], ["Ga", 0.6667, 0.8333, 0.4853], ["Ga", 0.5, 0.0, 0.4853], ["Ga", 0.6667, 0.3333, 0.4853], ["Ga", 0.8333, 0.6667, 0.4853], ["Ga", 0.8333, 0.1667, 0.4853], ["N", 0.1667, 0.6667, 0.4718], ["N", 0.3333, 1.0, 0.4718], ["N", 0.1667, 0.1667, 0.4718], ["N", 0.3333, 0.5, 0.4718], ["N", 0.5, 0.8333, 0.4718], ["N", 0.5, 0.3333, 0.4718], ["N", 0.6667, 0.6667, 0.4718], ["N", 0.8333, 1.0, 0.4718], ["N", 0.6667, 0.1667, 0.4718], ["N", 0.8333, 0.5, 0.4718], ["N", 0.0, 0.8333, 0.4718], ["N", 1.0, 0.3333, 0.4718], ["Ga", 0.1667, 0.6667, 0.4302], ["Ga", 0.3333, 1.0, 0.4302], ["Ga", 0.1667, 0.1667, 0.4302], ["Ga", 0.3333, 0.5, 0.4302], ["Ga", 0.5, 0.8333, 0.4302], ["Ga", 0.5, 0.3333, 0.4302], ["Ga", 0.6667, 0.6667, 0.4302], ["Ga", 0.8333, 1.0, 0.4302], ["Ga", 0.6667, 0.1667, 0.4302], ["Ga", 0.8333, 0.5, 0.4302], ["Ga", 0.0, 0.8333, 0.4302], ["Ga", 1.0, 0.3333, 0.4302], ["N", 0.0, 0.5, 0.4166], ["N", 0.1667, 0.8333, 0.4166], ["N", 0.0, 0.0, 0.4166], ["N", 0.1667, 0.3333, 0.4166], ["N", 0.3333, 0.6667, 0.4166], ["N", 0.3333, 0.1667, 0.4166], ["N", 0.5, 0.5, 0.4166], ["N", 0.6667, 0.8333, 0.4166], ["N", 0.5, 0.0, 0.4166], ["N", 0.6667, 0.3333, 0.4166], ["N", 0.8333, 0.6667, 0.4166], ["N", 0.8333, 0.1667, 0.4166], ["Ga", 0.0, 0.5, 0.3751], ["Ga", 0.1667, 0.8333, 0.3751], ["Ga", 0.0, 0.0, 0.3751], ["Ga", 0.1667, 0.3333, 0.3751], ["Ga", 0.3333, 0.6667, 0.3751], ["Ga", 0.3333, 0.1667, 0.3751], ["Ga", 0.5, 0.5, 0.3751], ["Ga", 0.6667, 0.8333, 0.3751], ["Ga", 0.5, 0.0, 0.3751], ["Ga", 0.6667, 0.3333, 0.3751], ["Ga", 0.8333, 0.6667, 0.3751], ["Ga", 0.8333, 0.1667, 0.3751], ["N", 0.1667, 0.6667, 0.3615], ["N", 0.3333, 1.0, 0.3615], ["N", 0.1667, 0.1667, 0.3615], ["N", 0.3333, 0.5, 0.3615], ["N", 0.5, 0.8333, 0.3615], ["N", 0.5, 0.3333, 0.3615], ["N", 0.6667, 0.6667, 0.3615], ["N", 0.8333, 1.0, 0.3615], ["N", 0.6667, 0.1667, 0.3615], ["N", 0.8333, 0.5, 0.3615], ["N", 0.0, 0.8333, 0.3615], ["N", 1.0, 0.3333, 0.3615], ["H", 0.3333, 1.0, 0.3398], ["H", 0.1667, 0.1667, 0.3398], ["H", 0.3333, 0.5, 0.3398], ["H", 0.5, 0.8333, 0.3398], ["H", 0.6667, 0.6667, 0.3398], ["H", 0.6667, 0.1667, 0.3398], ["H", 0.8333, 0.5, 0.3398], ["H", 0.0, 0.8333, 0.3398], ["H", 1.0, 0.3333, 0.3398], ["Ga", 0.0034, 0.5095, 0.0], ["Ga", 0.1681, 0.838, 0.9981], ["Ga", 0.0013, 0.0011, 0.9995], ["Ga", 0.1641, 0.3355, 0.0008], ["Ga", 0.3328, 0.6675, 0.0005], ["Ga", 0.3326, 0.1691, 0.9992], ["Ga", 0.4977, 0.5006, 0.9989], ["Ga", 0.6713, 0.8382, 0.998], ["Ga", 0.4999, 0.0001, 0.0031], ["Ga", 0.6667, 0.3354, 0.0004], ["Ga", 0.8356, 0.6719, 0.9997], ["Ga", 0.8312, 0.1674, 0.002], ["N", 0.1689, 0.673, 0.0135], ["N", 0.3319, 0.0023, 0.0135], ["N", 0.166, 0.169, 0.0132], ["N", 0.3323, 0.5009, 0.0135], ["N", 0.503, 0.8327, 0.0139], ["N", 0.4995, 0.3355, 0.0137], ["N", 0.6663, 0.6692, 0.0123], ["N", 0.8349, 0.0013, 0.0136], ["N", 0.6665, 0.1696, 0.0146], ["N", 0.8344, 0.5038, 0.013], ["N", 0.0021, 0.8358, 0.0136], ["N", 0.9991, 0.339, 0.0139], ["Ga", 0.1671, 0.6681, 0.0549], ["Ga", 0.3321, 0.0001, 0.0549], ["Ga", 0.1666, 0.1667, 0.0548], ["Ga", 0.3336, 0.5001, 0.0549], ["Ga", 0.5009, 0.8327, 0.0551], ["Ga", 0.4996, 0.3335, 0.0548], ["Ga", 0.6664, 0.6671, 0.0542], ["Ga", 0.8333, 0.9993, 0.0549], ["Ga", 0.6668, 0.1676, 0.0557], ["Ga", 0.8336, 0.5006, 0.0548], ["Ga", 0.0006, 0.8336, 0.0548], ["Ga", 0.0002, 0.3346, 0.0552], ["N", 0.0, 0.5, 0.0687], ["N", 0.1667, 0.8333, 0.0687], ["N", 0.0, 0.0, 0.0687], ["N", 0.1667, 0.3333, 0.0687], ["N", 0.3333, 0.6667, 0.0687], ["N", 0.3333, 0.1667, 0.0687], ["N", 0.5, 0.5, 0.0687], ["N", 0.6667, 0.8333, 0.0687], ["N", 0.5, 0.0, 0.0687], ["N", 0.6667, 0.3333, 0.0687], ["N", 0.8333, 0.6667, 0.0687], ["N", 0.8333, 0.1667, 0.0687], ["Ga", 0.0, 0.5, 0.1103], ["Ga", 0.1667, 0.8333, 0.1103], ["Ga", 0.0, 0.0, 0.1103], ["Ga", 0.1667, 0.3333, 0.1103], ["Ga", 0.3333, 0.6667, 0.1103], ["Ga", 0.3333, 0.1667, 0.1103], ["Ga", 0.5, 0.5, 0.1103], ["Ga", 0.6667, 0.8333, 0.1103], ["Ga", 0.5, 0.0, 0.1103], ["Ga", 0.6667, 0.3333, 0.1103], ["Ga", 0.8333, 0.6667, 0.1103], ["Ga", 0.8333, 0.1667, 0.1103], ["N", 0.1667, 0.6667, 0.1239], ["N", 0.3333, 1.0, 0.1239], ["N", 0.1667, 0.1667, 0.1239], ["N", 0.3333, 0.5, 0.1239], ["N", 0.5, 0.8333, 0.1239], ["N", 0.5, 0.3333, 0.1239], ["N", 0.6667, 0.6667, 0.1239], ["N", 0.8333, 1.0, 0.1239], ["N", 0.6667, 0.1667, 0.1239], ["N", 0.8333, 0.5, 0.1239], ["N", 0.0, 0.8333, 0.1239], ["N", 1.0, 0.3333, 0.1239], ["Ga", 0.1667, 0.6667, 0.1654], ["Ga", 0.3333, 1.0, 0.1654], ["Ga", 0.1667, 0.1667, 0.1654], ["Ga", 0.3333, 0.5, 0.1654], ["Ga", 0.5, 0.8333, 0.1654], ["Ga", 0.5, 0.3333, 0.1654], ["Ga", 0.6667, 0.6667, 0.1654], ["Ga", 0.8333, 1.0, 0.1654], ["Ga", 0.6667, 0.1667, 0.1654], ["Ga", 0.8333, 0.5, 0.1654], ["Ga", 0.0, 0.8333, 0.1654], ["Ga", 1.0, 0.3333, 0.1654], ["N", 0.0, 0.5, 0.179], ["N", 0.1667, 0.8333, 0.179], ["N", 0.0, 0.0, 0.179], ["N", 0.1667, 0.3333, 0.179], ["N", 0.3333, 0.6667, 0.179], ["N", 0.3333, 0.1667, 0.179], ["N", 0.5, 0.5, 0.179], ["N", 0.6667, 0.8333, 0.179], ["N", 0.5, 0.0, 0.179], ["N", 0.6667, 0.3333, 0.179], ["N", 0.8333, 0.6667, 0.179], ["N", 0.8333, 0.1667, 0.179], ["Ga", 0.0, 0.5, 0.2205], ["Ga", 0.1667, 0.8333, 0.2205], ["Ga", 0.0, 0.0, 0.2205], ["Ga", 0.1667, 0.3333, 0.2205], ["Ga", 0.3333, 0.6667, 0.2205], ["Ga", 0.3333, 0.1667, 0.2205], ["Ga", 0.5, 0.5, 0.2205], ["Ga", 0.6667, 0.8333, 0.2205], ["Ga", 0.5, 0.0, 0.2205], ["Ga", 0.6667, 0.3333, 0.2205], ["Ga", 0.8333, 0.6667, 0.2205], ["Ga", 0.8333, 0.1667, 0.2205], ["N", 0.1667, 0.6667, 0.2341], ["N", 0.3333, 1.0, 0.2341], ["N", 0.1667, 0.1667, 0.2341], ["N", 0.3333, 0.5, 0.2341], ["N", 0.5, 0.8333, 0.2341], ["N", 0.5, 0.3333, 0.2341], ["N", 0.6667, 0.6667, 0.2341], ["N", 0.8333, 1.0, 0.2341], ["N", 0.6667, 0.1667, 0.2341], ["N", 0.8333, 0.5, 0.2341], ["N", 0.0, 0.8333, 0.2341], ["N", 1.0, 0.3333, 0.2341], ["H", 0.3333, 1.0, 0.2558], ["H", 0.1667, 0.1667, 0.2558], ["H", 0.3333, 0.5, 0.2558], ["H", 0.5, 0.8333, 0.2558], ["H", 0.6667, 0.6667, 0.2558], ["H", 0.6667, 0.1667, 0.2558], ["H", 0.8333, 0.5, 0.2558], ["H", 0.0, 0.8333, 0.2558], ["H", 1.0, 0.3333, 0.2558], ["O", 0.7741, 0.4341, 0.9009], ["O", 0.5844, 0.4172, 0.6981], ["Ga", 0.9907, 0.8288, 0.9415], ["O", 0.8939, 0.8941, 0.8496], ["O", 0.4467, 0.6067, 0.6911], ["Dy", 0.3698, 0.0297, 0.8337], ["Ga", 0.1021, 0.6561, 0.8523], ["O", 0.3342, 0.1408, 0.6346], ["O", 0.5835, 0.2281, 0.8463], ["Dy", 0.6867, 0.4813, 0.6574], ["O", 0.4382, 0.3687, 0.7972], ["O", 0.7197, 0.6468, 0.8965], ["O", 0.7275, 0.0105, 0.6973], ["Ga", 0.2377, 0.5371, 0.8094], ["O", 0.1389, 0.5845, 0.8838], ["O", 0.7866, 0.2036, 0.8031], ["Dy", 0.6652, 0.5091, 0.9365], ["O", 0.1522, 0.8317, 0.9586], ["O", 0.9452, 0.2921, 0.9125], ["O", 0.1989, 0.9543, 0.6802], ["O", 0.6547, 0.9856, 0.7534], ["O", 0.5101, 0.0509, 0.6796], ["Ga", 0.4462, 0.538, 0.8667], ["Dy", 0.3051, 0.3258, 0.9341], ["Ga", 0.5125, 0.8007, 0.8311], ["Ga", 0.516, 0.5055, 0.7658], ["O", 0.0926, 0.556, 0.8208], ["Dy", 0.1858, 0.6879, 0.9291], ["O", 0.1463, 0.3356, 0.9612], ["O", 0.4689, 0.9143, 0.8529], ["O", 0.2952, 0.4548, 0.8391], ["O", 0.6587, 0.3334, 0.9612], ["O", 0.897, 0.7234, 0.6872], ["Ga", 0.6078, 0.472, 0.8179], ["O", 0.2096, 0.5417, 0.7385], ["O", 0.8385, 0.6786, 0.9602], ["O", 0.1921, 0.0432, 0.7517], ["O", 0.2191, 0.8369, 0.6324], ["O", 0.4876, 0.4886, 0.9598], ["Dy", 0.0449, 0.7005, 0.6596], ["O", 0.6691, 0.6258, 0.7925], ["O", 0.3392, 0.6844, 0.9614], ["O", 0.5649, 0.1674, 0.7334], ["O", 0.2341, 0.1107, 0.8076], ["O", 0.094, 0.1974, 0.8453], ["Ga", 0.7625, 0.8163, 0.8811], ["O", 0.5406, 0.4477, 0.8543], ["Dy", 0.8835, 0.0494, 0.9307], ["Dy", 0.8467, 0.5746, 0.7709], ["Dy", 0.0541, 0.8845, 0.7186], ["O", 0.7582, 0.449, 0.8103], ["O", 0.4754, 0.0722, 0.7918], ["Dy", 0.502, 0.8317, 0.6641], ["O", 0.6616, 0.8312, 0.6372], ["O", 0.5289, 0.6631, 0.7492], ["Ga", 0.87, 0.617, 0.8898], ["O", 0.0254, 0.5173, 0.9598], ["Dy", 0.8753, 0.0915, 0.8285], ["O", 0.0152, 0.2443, 0.7272], ["Ga", 0.9885, 0.3444, 0.9503], ["Ga", 0.3965, 0.6676, 0.7259], ["Ga", 0.6895, 0.3466, 0.7193], ["Dy", 0.1696, 0.1382, 0.6615], ["Ga", 0.8912, 0.0587, 0.7185], ["O", 0.3331, 0.4698, 0.8971], ["O", 0.5731, 0.7215, 0.8586], ["Dy", 0.4154, 0.1901, 0.7635], ["O", 0.2899, 0.3443, 0.681], ["Ga", 0.1685, 0.3571, 0.7481], ["O", 0.3956, 0.6991, 0.8032], ["Dy", 0.8419, 0.8579, 0.6616], ["Ga", 0.5076, 0.2861, 0.8748], ["Ga", 0.6325, 0.0616, 0.7857], ["Ga", 0.7605, 0.3079, 0.8299], ["Ga", 0.3479, 0.9996, 0.6537], ["O", 0.9383, 0.0342, 0.7912], ["O", 0.5016, 0.4894, 0.6363], ["O", 0.4901, 0.3201, 0.9119], ["O", 0.5057, 0.9938, 0.6319], ["Ga", 0.7956, 0.2849, 0.8933], ["O", 0.6405, 0.305, 0.6319], ["O", 0.6233, 0.4247, 0.7538], ["O", 0.1601, 0.3407, 0.6367], ["O", 0.5016, 0.9923, 0.9643], ["Ga", 0.245, 0.2842, 0.8165], ["O", 0.7327, 0.9647, 0.8899], ["Dy", 0.119, 0.3674, 0.8778], ["O", 0.9328, 0.9055, 0.907], ["O", 0.8438, 0.6755, 0.6342], ["Ga", 0.5584, 0.9552, 0.8878], ["O", 0.1525, 0.8499, 0.8453], ["O", 0.9133, 0.6284, 0.852], ["O", 0.3291, 0.1319, 0.8696], ["O", 0.9699, 0.8019, 0.7934], ["O", 0.9923, 0.9829, 0.9605], ["O", 0.6631, 0.9302, 0.8103], ["O", 0.4314, 0.8325, 0.7111], ["O", 0.0736, 0.5592, 0.6884], ["Ga", 0.5014, 0.8375, 0.9488], ["Ga", 0.9678, 0.7933, 0.8318], ["Dy", 0.9774, 0.3593, 0.6648], ["O", 0.3478, 0.6475, 0.6377], ["Ga", 0.5802, 0.0161, 0.7183], ["O", 0.9927, 0.0276, 0.6901], ["O", 0.3515, 0.3744, 0.7413], ["O", 0.7634, 0.3273, 0.6818], ["O", 0.4267, 0.8415, 0.9137], ["O", 0.6737, 0.8634, 0.9579], ["Ga", 0.0487, 0.5592, 0.7265], ["Dy", 0.1055, 0.0432, 0.8761], ["Dy", 0.7259, 0.8426, 0.7724], ["O", 0.0017, 0.9948, 0.6332], ["O", 0.619, 0.1364, 0.901], ["O", 0.0407, 0.7059, 0.7427], ["O", 0.8704, 0.2843, 0.8575], ["O", 0.8448, 0.1779, 0.963], ["O", 0.8632, 0.4354, 0.7384], ["O", 0.8171, 0.1826, 0.6373], ["Dy", 0.5014, 0.1547, 0.9393], ["O", 0.3338, 0.172, 0.96], ["O", 0.1817, 0.3687, 0.7882], ["Ga", 0.6557, 0.1719, 0.6544], ["O", 0.1133, 0.1928, 0.9055], ["Ga", 0.4343, 0.4375, 0.7053], ["Ga", 0.3428, 0.4859, 0.6527], ["Ga", 0.0778, 0.9967, 0.783], ["O", 0.9831, 0.5051, 0.6346], ["O", 0.8787, 0.9057, 0.7389], ["O", 0.0226, 0.7289, 0.9113]]}, "definitions": "The barrier for holes is the channel's valence edge less the insulator's, and that for electrons is the insulator's conduction edge less the channel's. By our own rule, the glass's valence edge passes over one filled level for every 20 anions, which in oxides usually puts it 0.2 to 0.7 eV under the highest, and with nitrogen can put it further. Its conduction edge passes over up to as many empty levels that are spread over fewer than ten atoms.", "run_times": ["r²SCAN and HSE06 on the channel's crystal in our DFT code (4 atoms): 11 s on 16 vCPUs (Intel Xeon).", "melt, quench and vibrations of the glass with PET-MAD, 6 runs (110 atoms): 1,735 to 2,980 s each on 4 vCPUs (AMD EPYC).", "r²SCAN relaxation of the glass in our DFT code, 6 runs (110 atoms): 299 to 1,157 s each on 16 vCPUs (Intel Xeon).", "levels of the glass in our DFT code, once with HSE06 and twice with dielectric-dependent PBE0, 6 runs (110 atoms): 525 to 899 s each on 16 vCPUs (Intel Xeon).", "melt and quench of the insulator on the channel with PET-MAD, 10 runs (297 atoms): 724 to 2,977 s each on 16 vCPUs (AMD EPYC, Intel Xeon).", "r²SCAN relaxation of the stack in our DFT code, 10 runs (387 atoms): 393 to 1,155 s each on 16 vCPUs (Intel Xeon)."]}